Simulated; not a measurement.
{"formula": "HfNiAuAl", "space_group": "P-3m1", "property": "orbital make-up of the electronic states", "method": {"name": "r²SCAN, with Löwdin's projections of the states", "program": "our DFT code", "known_error": "In our tests on 61 crystals, our DFT code and VASP agreed within 0.05 eV on a centre and 1 point on a share nine times in ten, but another choice of orbitals often changes a share by 10 to 60% of itself, and typically moves a centre by 0.1 eV, or by 0.3 for an early metal's d and 0.7 for a metal's p."}, "notes": ["Our DFT code projects the states on free atoms' orbitals, made orthogonal by Löwdin's method, and our own script averages over energy, so counts and shares are approximate.", "A shell's centre is the mean energy of the middle 80% of its filled states, over all its element's atoms, and its marks are the means around their 10% and 90% points. Its count includes its share of the bonds, so a formally empty shell has one too.", "Energies are from the Fermi level, and states are counted down to −12 eV, or −17 for Hf 5d and Al 3p. A shell may have gaps between its marks, so its centre is a mean and needn't be a level. Weight in a distant band can pull a mark far out, and the centre too.", "Densities of states are of both spins, and are converged to about 5%, except beside narrow peaks and in dips. Those at the Fermi level are averaged over about 0.1 eV, so beside a steep edge they take in its tail.", "The rest of the states lies in shells that aren't named, such as most elements' outer s, or in no orbital, as between the atoms. Most metals' empty p shells aren't projected on, so their neighbours' counts and shares take in part of that weight.", "These states are calculated without spin–orbit coupling, which would split Au 5d and Hf 5d."], "structure": {"cell": {"a": 4.239, "c": 8.347}, "sites": [["Hf", "2d", "1/3", "2/3", 0.2259], ["Ni", "2d", "1/3", "2/3", 0.9238], ["Au", "2d", "1/3", "2/3", 0.6015], ["Al", "1a", 0, 0, 0], ["Al", "1b", 0, 0, 0.5]], "relaxed_in": "r²SCAN", "starting_structure": "a calculated one from the Open Quantum Materials Database"}, "values": {"filled_shells": {"Hf 5d": {"electrons_per_atom": 3.1, "centre_eV": -2.9, "lower_mark_eV": -6.5, "upper_mark_eV": -0.5}, "Ni 3d": {"electrons_per_atom": 8.8, "centre_eV": -2.39, "lower_mark_eV": -3.7, "upper_mark_eV": -1.4}, "Au 5d": {"electrons_per_atom": 9.5, "centre_eV": -5.97, "lower_mark_eV": -7.3, "upper_mark_eV": -4.3}, "Al 3p": {"electrons_per_atom": 2.6, "centre_eV": -3.54, "lower_mark_eV": -7.5, "upper_mark_eV": -0.7}}, "states_at_the_fermi_level_per_eV_per_atom": 0.43, "mean_states_per_eV_per_atom_in_ranges_from_the_fermi_level": {"−1.5 to 0 eV": 0.49, "−0.3 to 0 eV": 0.37, "0 to 0.3 eV": 0.49, "0 to 1.5 eV": 0.36}, "shares_at_the_fermi_level_percent": {"Hf 5d": 43, "Ni 3d": 22, "Al 3p": 18, "Au 5d": 8, "the rest": 9}, "states_at_the_fermi_level_per_eV_per_atom_of_its_element": {"Hf 5d": 0.74, "Ni 3d": 0.37, "Au 5d": 0.15, "Al 3p": 0.31}}, "ground_state": {"method": "r²SCAN", "program": "our DFT code", "energy_above_hull_meV_per_atom": 34, "magnetic_order": "none"}, "notes_on_the_results": {"notes": ["Within 1.5 eV of the Fermi level the density of states, per eV and atom and averaged over about 0.1 eV, is highest (0.70) at the lower end of that range. Within 1.5 eV of the Fermi level it is lowest (0.19) at +1.15 eV."]}, "run_times": {"this_property": ["Our DFT code, r²SCAN single point with density of states (8 atoms, 500 k-points, 2,592-point k-mesh for the density of states): 18 s on 16 vCPUs (AMD EPYC)."]}}